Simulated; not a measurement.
{"formula": "CrP2O6", "space_group": "C2/c", "property": "magnetic ground state among collinear orders", "method": {"name": "r²SCAN+U (U = 1 eV on Cr)", "program": "dft", "known_error": "On oxides and halides with a U in our tests, it told rightly whether a magnet has a net moment or is an antiferromagnet in 158 of 184, missed measured ordered moments by 0.3 μB on average, and gave an order to 10 of 11 that really have none. Its competing phases and elements may have used any of our builds. Put on one zero, their energies agreed within 0.13 meV per atom in nine of ten, but about one magnetic run in fifty ended in another state."}, "notes": ["The moments are spins alone, and a site's is that within a sphere whose radius is about 0.4 of its atom's shortest bond.", "In our tests on oxides, the gap in r²SCAN with a U missed measured ones by 0.5 eV on average, and was about as often too wide as too narrow."], "caution": "Some of these results are doubtful; see the notes after them.", "values": {"magnetic_order": "antiferromagnetic", "kind_of_order_is_decided_in_this_method": true, "net_moment_μB_per_formula_unit": 0.0, "site_moments_μB": {"Cr": [3.04, -3.04]}, "list_of_orders": [{"order": "the ground state's order (spins opposed in all of the Cr–Cr pairs at 4.61 Å, none at 5.10 Å and half at 5.60 Å)", "energy_meV_per_magnetic_atom": -1.5}, {"order": "spins opposed in all of the Cr–Cr pairs at 4.61 Å, half at 5.10 Å and half at 5.60 Å", "energy_meV_per_magnetic_atom": -1.4}, {"order": "spins opposed in all of the Cr–Cr pairs at 4.61 Å, all at 5.10 Å and half at 5.60 Å", "energy_meV_per_magnetic_atom": -1.3}, {"order": "parallel spins", "energy_meV_per_magnetic_atom": 0}]}, "structure": {"cell": {"a": 10.227, "b": 11.886, "c": 4.608, "beta": 105.19}, "sites": [["Cr", "4e", 0, 0.2149, 0.25], ["P", "8f", 0.2207, 0.4243, 0.4498], ["O", "8f", 0.1262, 0.332, 0.4735], ["O", "8f", 0.1311, 0.0954, 0.4393], ["O", "8f", 0.1818, 0.4651, 0.1086]], "relaxed_in": "r²SCAN+U (U = 1 eV on Cr)", "starting_structure": "a calculated one from the Alexandria database"}, "ground_state": {"method": "r²SCAN+U", "program": "dft", "energy_above_hull_meV_per_atom": 79}, "notes_on_the_results": {"notes": ["By their coarse meshes of k-points, the list's energies can be several meV off.", "Another structure of this formula, one from the Materials Project in space group C2/c too but with its atoms arranged differently, lies 28 meV per atom below the crystal.", "Spins are opposed in all of the Cr–Cr pairs at 4.61 Å and in none at 5.10 Å. The spins form alternating (1 1 −1) layers, 4.2 Å apart.", "This is the lowest state found from nine collinear starts. The list's distances and energies, per Cr, are from rougher runs with fewer k-points, on the structure relaxed from parallel spins. With the full k-points, and relaxed only where that promised a gain, this state lies 1.5 meV per Cr below parallel spins. Relaxing this order promised next to no gain, so its structure is the one to which the parallel start relaxed. The list leaves out further states, from +0.1 up.", "The electrons with a U may settle in several states, and this is the lowest that a search found in this cell."]}}